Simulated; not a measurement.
{"material": "amorphous SiO₂/largely crystalline HfO₂ with an oxide layer of 50% Al and 50% Tc", "family": "dipole layers between amorphous silica and largely crystalline hafnia", "design": {"dopant": "Tc", "codopant": "Al", "share": 50}, "added_cations_1e14_per_cm2": {"Al": 3.63, "Tc": 3.63}, "method": "Learned potentials made this structure. NEP89 quenched the two films, and PET-MAD relaxed them, and then, with every mass set to 25 u, melted the middle of the stack at 5000 K, held it at 3200 K for 4.5 ps, cooled it to 1400 K in 9 ps and then to 100 K, and relaxed it. r²SCAN at 500 eV (PAW, Γ point, dipole correction) then relaxed it for up to 12 steps, towards 0.12 eV/Å. Atoms tagged 0 stayed where the potentials put them, and those tagged 2 moved as one body. The undoped stacks' and crystalline oxides' values were calculated beforehand in the DFT code, with the same PAW files. A threshold shift is the vacuum step of a blank, which is the same stack with a layer of HfO₂, less this stack's. In trials with Tc alone, no chain of bonds joined the silica to the hafnia in 8 of 11 cells. The shift of such a cell is that of two separate faces with the oxide between them, and not of a bonded gate stack.", "check_against_measurements": "This method missed its check: for six elements, differences between mean shifts were 0.32 V off, where 0.25 was allowed and predicting no change gives 0.44. That supports a large change's direction, and not its size. The other quantities are unchecked. Measured with Al alone, in other stacks: +40 mV for each 10¹⁴/cm² (Suarez-Segovia et al., IEEE Electron Device Letters), and +0.12 V for 0.56 nm of its oxide (Zheng et al., IEEE Transactions on Electron Devices, 2022). No measured shift was compared for Tc.", "limits": "There is no silicon channel, gate metal or fixed charge, and the layer was put at the interface by hand. The potentials have no explicit long-range electrostatics. PET-MAD's energies favour large dipoles more than r²SCAN's do, so it probably exaggerates differences between layers. The slab's free faces can set its gap. The melt's height is fixed by an assumed volume for each oxide, which the added thickness mostly repeats.", "note": "This is one small glass. Its step scatters from glass to glass by 0.6 to 1.2 V, depending on the layer, so only the mean of many is a prediction. A state's shares are as the DFT code divides it among the atoms, and another division would give other shares.", "zero_of_the_shifts": "The blank only adds HfO₂ to HfO₂, which should shift nothing, yet its vacuum step lies 0.26 ± 0.05 V from that of the stack with no layer, for an unknown cause. So the zero of these shifts is unsure by about that much, and those from the blank were mostly more negative than the measured ones.", "r2SCAN": {"vacuum_step_hafnia_less_silica_eV": -2.975, "slab_gap_eV": 1.163, "highest_filled_state_shares": {"Si": 0.03, "O": 0.96, "Hf": 0.0, "Al": 0.01, "Tc": 0.0}, "lowest_empty_state_shares": {"Si": 0.0, "O": 0.49, "Hf": 0.03, "Al": 0.0, "Tc": 0.48}, "threshold_shift_V": 2.124, "largest_force_left_eV_per_angstrom": 0.105, "dopants": {"Al": {"effective_coordination_number": 3.97, "oxygen_bond_angstrom": 1.764, "share_of_its_oxygens_on_Si": 0.14, "share_of_its_oxygens_on_Hf": 0.5}, "Tc": {"effective_coordination_number": 3.92, "oxygen_bond_angstrom": 1.712, "share_of_its_oxygens_on_Si": 0.0, "share_of_its_oxygens_on_Hf": 0.38}}, "Si_O_Si_bridges": 47, "oxygens_on_one_Si": 2, "O_O_bonds": 0}, "structure_from_the_learned_potentials": {"cell_angstrom": [10.5, 10.5, 31.0], "elements": "Si O Si O O O O O O Si O O O O Si Si O Si O Si O O O O Si O Si Si O O Si O O Si Si Si O O O Si O Si O O O Si Si Si Si O O O O O O O O O O O Si Si O O Si O O Si O O O O O O O Hf Hf O O Hf O O O Hf O O Hf O Hf O O Hf O Hf O O Hf Hf O O Hf O O Hf O O O O Hf Hf Hf O O O O O Hf O Hf O O O O O O O O Hf Hf O O O Hf Hf Hf O O O O O O Hf Hf O Al O O O Al Tc Tc O O O O O O O O O O Tc O O O Al O Al O O Tc O", "tags": "0001010000110101000111100111100111110110010100100001100100011101111000111121211111212121212121111122121121212222111221222221121112212212122212221111111111111111111111111111", "positions_angstrom": [[9.522, 5.212, 6.688], [1.116, 10.161, 7.899], [8.882, 2.516, 6.682], [1.578, 9.995, 11.936], [2.77, 6.05, 5.856], [8.129, 3.422, 12.409], [8.828, 3.955, 5.904], [6.67, 3.954, 9.254], [2.35, 8.626, 5.974], [1.227, 9.735, 6.309], [0.292, 7.839, 12.742], [9.56, 5.547, 12.693], [7.623, 1.512, 6.414], [4.334, 8.443, 10.133], [9.323, 7.994, 6.628], [3.37, 4.453, 9.43], [2.025, 3.406, 5.593], [4.542, 7.228, 9.139], [2.175, 1.933, 7.644], [2.822, 0.4, 11.397], [8.422, 1.312, 10.797], [0.796, 1.853, 9.818], [2.537, 1.945, 11.803], [5.944, 7.46, 8.32], [6.15, 8.318, 6.94], [1.515, 4.793, 17.902], [9.43, 7.086, 12.267], [10.176, 8.112, 9.689], [2.846, 0.337, 9.76], [8.635, 5.38, 8.056], [1.447, 2.0, 6.187], [7.309, 9.506, 11.09], [6.062, 2.235, 11.174], [6.911, 8.701, 12.505], [9.428, 4.171, 11.878], [1.417, 2.83, 10.992], [1.71, 0.561, 5.466], [4.23, 3.119, 9.641], [5.634, 7.736, 12.153], [3.375, 7.465, 6.424], [9.518, 6.581, 5.846], [7.478, 2.022, 11.948], [7.717, 8.217, 6.52], [4.257, 5.772, 9.805], [3.365, 7.484, 8.05], [2.111, 4.739, 6.57], [1.496, 8.379, 11.816], [8.258, 4.146, 9.031], [6.875, 0.624, 7.581], [3.033, 4.495, 7.865], [9.944, 7.774, 8.134], [7.27, 1.262, 13.292], [0.278, 3.29, 12.032], [5.924, 9.937, 7.033], [8.842, 2.826, 8.279], [9.766, 9.631, 10.088], [4.935, 7.755, 5.969], [0.576, 4.932, 7.068], [10.242, 9.147, 5.94], [1.194, 7.943, 10.258], [8.326, 10.353, 10.096], [5.753, 2.681, 9.664], [5.98, 1.523, 8.573], [9.26, 7.166, 10.646], [4.292, 8.516, 11.732], [9.163, 4.412, 10.315], [8.171, 7.8, 12.964], [1.67, 0.915, 8.796], [10.326, 1.927, 6.31], [8.086, 10.448, 8.426], [2.065, 4.198, 10.362], [2.941, 7.793, 12.276], [4.526, 2.334, 17.121], [10.26, 9.023, 19.712], [1.485, 4.594, 25.529], [1.455, 10.241, 20.144], [8.49, 6.039, 23.999], [4.217, 4.376, 15.308], [5.679, 9.653, 17.876], [10.298, 7.689, 21.447], [4.908, 5.3, 18.011], [1.625, 1.028, 21.745], [6.733, 2.203, 23.523], [10.153, 2.49, 21.35], [1.478, 2.15, 25.467], [1.483, 8.807, 21.607], [3.233, 3.446, 25.106], [10.349, 6.476, 19.764], [6.735, 3.453, 25.11], [4.93, 3.631, 21.771], [4.988, 9.844, 25.526], [3.248, 2.452, 21.462], [10.232, 7.446, 23.508], [3.362, 7.775, 21.381], [8.453, 1.101, 21.875], [3.313, 9.378, 20.064], [9.211, 7.612, 18.252], [6.569, 2.282, 21.331], [6.738, 10.173, 23.713], [8.49, 9.851, 25.524], [8.662, 5.115, 19.991], [3.238, 4.917, 23.714], [3.241, 6.331, 19.985], [6.877, 7.568, 21.35], [10.234, 10.172, 23.702], [1.411, 6.258, 21.824], [3.232, 2.196, 23.518], [1.52, 3.571, 21.574], [4.988, 0.787, 24.004], [10.238, 8.7, 25.092], [1.485, 0.784, 23.991], [10.226, 2.2, 23.512], [3.764, 1.28, 19.767], [6.83, 0.499, 15.813], [8.654, 6.25, 21.772], [8.486, 2.158, 25.475], [4.988, 6.035, 24.002], [10.203, 1.019, 20.018], [3.239, 8.698, 25.096], [6.748, 7.451, 23.517], [3.241, 7.444, 23.513], [3.24, 10.169, 23.705], [4.982, 4.596, 25.534], [3.274, 3.746, 19.687], [5.12, 6.994, 15.802], [1.487, 7.403, 25.462], [5.907, 3.207, 19.55], [4.934, 5.048, 20.231], [1.547, 5.016, 20.111], [8.497, 7.407, 25.474], [6.737, 4.923, 23.72], [10.059, 3.065, 16.913], [8.486, 0.791, 23.997], [1.487, 6.03, 23.995], [8.516, 10.263, 20.29], [4.98, 2.153, 25.48], [7.98, 8.486, 16.653], [4.993, 7.404, 25.472], [8.487, 4.601, 25.531], [10.236, 4.917, 23.71], [4.986, 6.375, 21.88], [6.743, 8.701, 25.102], [10.233, 3.447, 25.102], [1.488, 9.844, 25.517], [4.426, 2.582, 18.756], [8.288, 0.274, 18.147], [6.559, 0.523, 20.175], [0.522, 5.05, 15.32], [5.946, 0.605, 14.133], [7.153, 9.957, 17.126], [1.132, 9.588, 16.521], [8.242, 3.465, 21.157], [5.294, 8.798, 21.255], [0.331, 8.075, 17.002], [4.855, 0.996, 21.938], [2.465, 9.288, 15.557], [6.284, 9.463, 13.755], [10.306, 3.898, 19.844], [8.551, 5.829, 18.12], [4.52, 1.48, 14.43], [0.03, 0.023, 15.674], [0.932, 3.924, 16.487], [6.735, 5.919, 20.113], [7.746, 8.367, 19.458], [8.537, 8.853, 21.77], [3.909, 2.582, 15.558], [4.153, 10.149, 11.993], [4.836, 10.378, 20.463], [1.603, 10.412, 18.002], [2.108, 2.768, 15.822], [5.283, 5.401, 16.298], [6.862, 4.934, 16.023]]}, "structure_after_r2SCAN": {"cell_angstrom": [10.5, 10.5, 31.0], "elements": "Si O Si O O O O O O Si O O O O Si Si O Si O Si O O O O Si O Si Si O O Si O O Si Si Si O O O Si O Si O O O Si Si Si Si O O O O O O O O O O O Si Si O O Si O O Si O O O O O O O Hf Hf O O Hf O O O Hf O O Hf O Hf O O Hf O Hf O O Hf Hf O O Hf O O Hf O O O O Hf Hf Hf O O O O O Hf O Hf O O O O O O O O Hf Hf O O O Hf Hf Hf O O O O O O Hf Hf O Al O O O Al Tc Tc O O O O O O O O O O Tc O O O Al O Al O O Tc O", "tags": "0001010000110101000111100111100111110110010100100001100100011101111000111121211111212121212121111122121121212222111221222221121112212212122212221111111111111111111111111111", "positions_angstrom": [[9.522, 5.212, 6.688], [1.116, 10.161, 7.899], [8.882, 2.516, 6.682], [1.589, 9.993, 11.924], [2.77, 6.05, 5.856], [8.132, 3.411, 12.416], [8.828, 3.955, 5.904], [6.67, 3.954, 9.254], [2.35, 8.626, 5.974], [1.227, 9.735, 6.309], [0.318, 7.823, 12.718], [9.645, 5.499, 12.693], [7.623, 1.512, 6.414], [4.367, 8.442, 10.143], [9.323, 7.994, 6.628], [3.376, 4.449, 9.427], [2.025, 3.406, 5.593], [4.542, 7.228, 9.139], [2.175, 1.933, 7.644], [2.836, 0.4, 11.386], [8.435, 1.28, 10.82], [0.796, 1.839, 9.824], [2.551, 1.939, 11.807], [5.944, 7.46, 8.32], [6.15, 8.318, 6.94], [2.055, 4.56, 18.337], [9.483, 7.028, 12.239], [10.202, 8.1, 9.679], [2.859, 0.343, 9.754], [8.635, 5.38, 8.056], [1.447, 2.0, 6.187], [7.339, 9.474, 11.111], [6.085, 2.204, 11.191], [6.976, 8.649, 12.515], [9.445, 4.132, 11.875], [1.431, 2.815, 10.987], [1.71, 0.561, 5.466], [4.246, 3.124, 9.663], [5.63, 7.777, 12.217], [3.375, 7.465, 6.424], [9.518, 6.581, 5.846], [7.499, 1.994, 11.969], [7.717, 8.217, 6.52], [4.25, 5.776, 9.812], [3.365, 7.484, 8.05], [2.111, 4.739, 6.57], [1.516, 8.379, 11.794], [8.258, 4.146, 9.031], [6.875, 0.624, 7.581], [3.033, 4.495, 7.865], [9.944, 7.774, 8.134], [7.39, 1.249, 13.345], [0.281, 3.238, 12.029], [5.924, 9.937, 7.033], [8.842, 2.826, 8.279], [9.776, 9.609, 10.092], [4.935, 7.755, 5.969], [0.576, 4.932, 7.068], [10.242, 9.147, 5.94], [1.226, 7.948, 10.238], [8.338, 10.332, 10.094], [5.766, 2.673, 9.678], [5.98, 1.523, 8.573], [9.316, 7.118, 10.625], [4.304, 8.536, 11.736], [9.163, 4.392, 10.321], [8.194, 7.676, 12.925], [1.67, 0.915, 8.796], [10.326, 1.927, 6.31], [8.086, 10.448, 8.426], [2.068, 4.184, 10.361], [2.957, 7.802, 12.275], [4.91, 2.078, 17.54], [10.833, 8.702, 20.1], [2.082, 4.253, 25.943], [2.051, 9.906, 20.552], [9.087, 5.698, 24.412], [4.772, 4.171, 15.768], [6.228, 9.434, 18.198], [10.875, 7.368, 21.856], [5.548, 4.959, 18.458], [2.21, 0.688, 22.16], [7.33, 1.862, 23.937], [10.742, 2.148, 21.762], [2.076, 1.809, 25.88], [2.067, 8.474, 22.004], [3.831, 3.105, 25.519], [10.918, 6.16, 20.178], [7.332, 3.112, 25.523], [5.527, 3.286, 22.196], [5.585, 9.503, 25.939], [3.829, 2.115, 21.886], [10.829, 7.105, 23.922], [3.953, 7.433, 21.794], [9.05, 0.759, 22.277], [3.908, 9.028, 20.475], [9.748, 7.307, 18.643], [7.158, 1.939, 21.737], [7.335, 9.832, 24.126], [9.088, 9.51, 25.937], [9.257, 4.786, 20.402], [3.835, 4.576, 24.127], [3.838, 5.995, 20.41], [7.465, 7.227, 21.76], [10.832, 9.831, 24.116], [2.002, 5.929, 22.239], [3.83, 1.855, 23.931], [2.106, 3.236, 22.009], [5.585, 0.446, 24.417], [10.835, 8.359, 25.505], [2.083, 0.443, 24.404], [10.824, 1.859, 23.925], [4.323, 0.935, 20.193], [7.39, 0.156, 16.02], [9.246, 5.918, 22.19], [9.083, 1.817, 25.889], [5.585, 5.694, 24.416], [10.794, 0.692, 20.418], [3.836, 8.357, 25.509], [7.345, 7.11, 23.93], [3.839, 7.103, 23.927], [3.837, 9.828, 24.119], [5.579, 4.255, 25.947], [3.845, 3.416, 20.125], [5.842, 6.717, 16.312], [2.085, 7.062, 25.875], [6.457, 2.83, 19.962], [5.524, 4.708, 20.65], [2.13, 4.689, 20.54], [9.095, 7.066, 25.888], [7.334, 4.582, 24.134], [10.547, 2.854, 17.379], [9.083, 0.45, 24.411], [2.084, 5.689, 24.408], [9.097, 9.936, 20.668], [5.578, 1.812, 25.893], [8.487, 8.17, 17.054], [5.59, 7.063, 25.886], [9.084, 4.26, 25.944], [10.834, 4.576, 24.123], [5.578, 6.038, 22.297], [7.34, 8.36, 25.515], [10.83, 3.106, 25.515], [2.086, 9.503, 25.93], [4.955, 2.248, 19.175], [8.791, -0.019, 18.482], [7.142, 0.171, 20.587], [0.883, 4.937, 15.837], [6.308, 0.471, 14.379], [7.686, 9.687, 17.404], [1.69, 9.34, 16.913], [8.823, 3.125, 21.565], [5.883, 8.459, 21.673], [0.81, 7.861, 17.353], [5.445, 0.648, 22.349], [3.007, 8.984, 15.956], [6.518, 9.372, 13.862], [10.899, 3.568, 20.28], [9.131, 5.514, 18.531], [4.902, 1.28, 14.859], [0.667, -0.127, 16.09], [1.374, 3.764, 16.919], [7.329, 5.562, 20.547], [8.316, 8.015, 19.885], [9.124, 8.536, 22.168], [4.34, 2.395, 15.977], [4.164, 10.161, 12.001], [5.417, 10.034, 20.874], [2.204, 10.093, 18.415], [2.545, 2.675, 16.16], [5.919, 5.101, 16.746], [7.46, 4.534, 16.442]]}, "run_times": ["melt and quench of 2 cells with the learned potential PET-MAD, 64 runs (172 atoms): 3,551 to 6,414 s each on 4 vCPUs (AMD EPYC, Intel Xeon).", "r²SCAN relaxation, 128 runs (172 atoms): 168 to 1,793 s each on 16 vCPUs (AMD EPYC, Intel Xeon).", "HSE06 single point, 2 runs (172 atoms): 1,101 to 1,253 s each on 16 vCPUs (AMD EPYC, Intel Xeon)."]}